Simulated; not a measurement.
{"formula": "RbCoCrTe3", "space_group": "P2_1/m", "property": "band gap", "method": {"name": "HSE06, without phonons or spin–orbit coupling", "program": "dft", "known_error": "In our tests HSE06 left no gap in two magnets that are measured to have one of about 1 eV or more."}, "notes": ["The calculation keeps the crystal's symmetry, so it could miss a gap that needs orbitals or charges to order, or atoms to pair.", "The remaining notes are on the crystal's structure and ground state.", "r²SCAN+rVV10 can give a metal moments that are too large, or that the real one lacks, and can choose the wrong order.", "r²SCAN puts the magnetic metals Cr, Fe and Co too low in energy beside many of their compounds, so this crystal's energy above the hull may be too high."], "caution": "Some of these results are doubtful; see the notes after them.", "structure": {"cell": {"a": 9.527, "b": 3.979, "c": 10.66, "beta": 119.49}, "sites": [["Rb", "2e", 0.0249, 0.25, 0.2446], ["Co", "2e", 0.5073, 0.25, 0.5784], ["Cr", "2e", 0.481, 0.25, 0.1553], ["Te", "2e", 0.3311, 0.25, 0.8607], ["Te", "2e", 0.6823, 0.25, 0.4503], ["Te", "2e", 0.7217, 0.25, 0.8494]], "relaxed_in": "r²SCAN+rVV10", "starting_structure": "a calculated one from the Open Quantum Materials Database"}, "values": {"band_gap_eV": 0.0}, "ground_state": {"method": "r²SCAN+rVV10", "program": "dft", "energy_above_hull_meV_per_atom": 40, "band_gap_eV": 0.0, "band_gap_with_spin_orbit_eV": 0.0, "magnetic_order": "ferrimagnetic", "kind_of_order_is_decided_in_this_method": false}, "notes_on_the_results": {"notes": ["It isn't counted as a half-metal in HSE06: the majority spin has a gap of 0.18 eV, but the Fermi level lies at or beyond its upper edge.", "HSE06's state is the lower of two that were found with the d or f orbitals filled differently, by 15 meV per atom.", "The remaining notes are on the crystal's structure and ground state.", "The magnetic order is undecided, since the lowest states are too close to rank with confidence."]}, "run_times": {"this_property": ["HSE06 single point with band energies (12 atoms, 48 k-points, bands at 10 k-points, spin-polarised): 3.4 min on 16 vCPUs (Intel Xeon).", "HSE06 single point with band energies (12 atoms, 48 k-points, bands at 10 k-points, spin-polarised): 4.5 min on 32 vCPUs (Intel Xeon).", "PBEsol+U single point, 6 runs (12 atoms, 12 k-points, spin-polarised): 20 to 53 s each on 4 vCPUs (Intel Xeon), summing to 3.9 min.", "PBEsol+U search for the lowest filling of the orbitals (12 atoms, 12 k-points, spin-polarised, light settings): 3.7 min on 4 vCPUs (Intel Xeon).", "Together these used 3.8 vCPU-hours."]}}